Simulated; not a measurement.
{"formula": "La3Cu3Bi4", "space_group": "I-43d", "property": "lattice thermal conductivity", "of": {"temperature_K": 600}, "method": {"name": "the phonons' Boltzmann equation with three-phonon, four-phonon and isotope scattering, and wave-like tunnelling between branches, on forces from r²SCAN+rVV10", "program": "The DFT code, phono3py 4.13 and FourPhonon 1.3, with our own scripts for the force constants and the isotopes' scattering", "known_error": "In our test of r²SCAN near 300 K on 44 crystals that are bonded in three dimensions, it lay typically 13% above single crystals' measured values and 50% above polycrystals', and one in ten was off by a factor of 2. Our tests used an earlier version of our scripts."}, "notes": ["The crystal is taken as perfectly ordered, and any mixing of its elements on one kind of site, as in a solid solution, would usually lower the conductivity, and greatly if their masses differ widely.", "The conductivity is a mean over directions, for the perfect lattice as it is at 0 K, whether or not that survives to this temperature.", "The force constants were fitted to the forces in 50 randomly displaced supercells, with Born charges found by perturbation theory with r²SCAN.", "The strongest bonds set the cubic forces' share, which says little of a loosely held atom.", "The carriers' medians are weighted by the heat that each mode carries, and that of the free path needn't be the product of the other two. These medians follow whichever modes still carry the heat, so more scattering can raise them.", "Branches are counted from the lowest at each wavevector.", "The phonons' mesh has 343 wavevectors, and a listed mode's share of the heat is that of all its equivalent wavevectors together. The modes nearest Γ also stand for the longer waves that the mesh misses, so their shares, and those of the lowest frequencies, depend on the mesh.", "Tunnelling between branches is in the conductivity, and is left out of the shares of the heat and of the medians.", "Wavevectors q are in the reciprocal axes of the conventional cell.", "The vibrations are calculated without spin–orbit coupling, which can shift them with such heavy atoms.", "The remaining notes are on the crystal's structure and ground state.", "The ground state's band edges weren't searched for again with spin–orbit coupling, so its gap with that may be too wide. The ground state's two gaps alone don't show whether spin–orbit coupling has inverted the bands.", "With spin–orbit coupling a gap in r²SCAN+rVV10 is usually too narrow, unless the bands are inverted, so it needn't be nearer the real one than the gap without."], "caution": "The crystal's structure or ground state is in some doubt; see the notes after the results.", "structure": {"cell": {"a": 10.024}, "sites": [["La", "12a", 0.375, 0, 0.25], ["Cu", "12b", 0.875, 0, 0.25], ["Bi", "16c", 0.0805, 0.0805, 0.0805]], "relaxed_in": "r²SCAN+rVV10", "starting_structure": "a calculated one from the Materials Project"}, "values": {"conductivity_W_per_m_K": 1.4, "isotopically_pure_conductivity_W_per_m_K": 1.4, "conductivity_in_100_nm_grains_W_per_m_K": 1.2, "frequency_below_which_heat_is_carried_in_100_nm_grains_cm-1": {"50%": 43, "90%": 92}, "percent_of_heat_by_the_lowest_three_branches_in_100_nm_grains": 66, "lattice_thermal_diffusivity_mm2_per_s": 0.86, "isochoric_heat_capacity_MJ_per_m3_K": 1.64, "heat_carriers": {"median_free_path_nm": null, "median_speed_km_per_s": 2.0, "median_lifetime_ps": null, "percent_of_heat_capacity_that_carries_half_the_heat": null}, "frequency_below_which_heat_is_carried_cm-1": {"50%": 42, "90%": 82}, "percent_of_heat_by_frequency_cm-1": {"0 to 20": 13, "20 to 40": 34, "40 to 60": 30, "60 to 80": 13, "80 to 100": 4, "100 to 120": 5, "over 120": 2}, "percent_of_heat_by_branch": {"1": 24, "2": 21, "3": 28, "4": 4, "5": 5, "6": 1, "7 to 60": 18}, "modes_that_carry_the_most_heat": [{"branch": 3, "at": "q = (1/7, 1/7, 0)", "equivalent_wavevectors": 12, "frequency_cm-1": 25, "speed_km_per_s": 3.6, "lifetime_ps": null, "percent_of_heat": null}, {"branch": 1, "at": "q = (1/7, 1/7, 0)", "equivalent_wavevectors": 12, "frequency_cm-1": 15, "speed_km_per_s": 2.2, "lifetime_ps": null, "percent_of_heat": null}, {"branch": 3, "at": "q = (2/7, 1/7, 1/7)", "equivalent_wavevectors": 24, "frequency_cm-1": 42, "speed_km_per_s": 3.4, "lifetime_ps": null, "percent_of_heat": null}, {"branch": 2, "at": "q = (1/7, 1/7, 0)", "equivalent_wavevectors": 12, "frequency_cm-1": 15, "speed_km_per_s": 2.2, "lifetime_ps": null, "percent_of_heat": null}, {"branch": 3, "at": "q = (3/7, 1/7, 0)", "equivalent_wavevectors": 24, "frequency_cm-1": 53, "speed_km_per_s": 3.1, "lifetime_ps": null, "percent_of_heat": null}, {"branch": 2, "at": "q = (2/7, 1/7, 1/7)", "equivalent_wavevectors": 24, "frequency_cm-1": 25, "speed_km_per_s": 2.0, "lifetime_ps": null, "percent_of_heat": null}, {"branch": 3, "at": "q = (2/7, 0, 0)", "equivalent_wavevectors": 6, "frequency_cm-1": 35, "speed_km_per_s": 3.5, "lifetime_ps": null, "percent_of_heat": null}, {"branch": 5, "at": "q = (3/7, 2/7, 1/7)", "equivalent_wavevectors": 48, "frequency_cm-1": 62, "speed_km_per_s": 2.4, "lifetime_ps": null, "percent_of_heat": null}], "heat_capacity_weighted_anharmonic_linewidth_percent_of_frequency": 2.4, "cubic_forces_at_classical_thermal_displacements_percent_of_harmonic": 23, "four_phonon_percent_of_heat_carrying_phonons_scattering": 8, "tunnelling_percent_of_conductivity": 17}, "ground_state": {"method": "r²SCAN+rVV10", "program": "dft", "energy_above_hull_meV_per_atom": 8, "magnetic_order": "none"}, "notes_on_the_results": {"notes": ["The isotopes' scattering is by Tamura's formula, with each atom's density of modes from our own sum over 16,666 wavevectors, in place of phono3py's widths. The Boltzmann equation's time includes two further solutions that were made as checks.", "The conductivity may not be converged, since the mesh of phonons has only 343 wavevectors.", "In a piezoelectric crystal single modes' lifetimes are sensitive to the dynamical quadrupoles, which are left out. So the listed modes have no lifetimes or shares of the heat, and only the speed is given for the carriers.", "The conductivity would be 9% higher without four-phonon scattering, and unchanged in the relaxation-time approximation.", "Our own correction for the longest sound waves, which phono3py's mesh samples poorly, gives 11% of the conductivity.", "The grains' walls are taken to scatter every phonon. The conductivity in grains includes 0.24 W/(m K) of tunnelling, which was calculated again with the walls' scattering added to the modes' widths.", "Tunnelling isn't calculated again for the mean values without four-phonon scattering and with one isotope of each element, but is held at 0.24 W/(m K).", "By the fitted force constants, the lowest optical mode at Γ is 62 cm⁻¹, with 54% of its kinetic energy on Bi and 39% on La; and the lowest mode of the waves that double the cell, at N, is 47 cm⁻¹, moving the atoms mostly across the wavevector, with 59% of its kinetic energy on Bi, 27% on La and 14% on Cu. A mode can be low because its atoms are heavy, so these shares needn't show which atom is held most loosely.", "A separate calculation of its harmonic spectrum, by frozen waves, found no imaginary mode at its own wavevectors.", "The remaining notes are on the crystal's structure and ground state.", "In r²SCAN+rVV10, a gap as narrow as this crystal's is often half the real one, or less."]}, "run_times": {"this_property": ["Drawing of randomly displaced supercells: 1 s on 4 vCPUs (AMD EPYC).", "r²SCAN+rVV10 single point, 54 runs: from 59 s (60 atoms, 12 k-points) to 5.0 min (80 atoms, 18 k-points) on 16 vCPUs, summing to 1.9 h.", "r²SCAN DFPT permittivity and Born charges with their ground state (20 atoms, 5×5×5 k-mesh, further k-points of its own for the field's response): 2.4 min on 16 vCPUs (AMD EPYC).", "phono3py and FourPhonon, phonon Boltzmann transport with three-phonon scattering and randomly sampled four-phonon processes, after a fit of force constants to given forces (20 atoms, 343 three-phonon q-points): 2.3 min on 16 vCPUs (AMD EPYC).", "Together these used 32 vCPU-hours."]}}